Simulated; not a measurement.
{"formula": "Mg4RhBi", "space_group": "C2/c", "property": "Bader charges", "method": {"name": "r²SCAN, with Bader's analysis of the density", "program": "our DFT code", "known_error": "In our tests on over 100 crystals, our DFT code's and VASP's mean charges of an element differed by 0.01 e in the median, and by about 0.3 e at most, in perchlorates, where our DFT code's match a calculation with all the electrons."}, "notes": ["A Bader charge is not an oxidation state: in a salt it's usually smaller, and in an alloy it also counts how the atoms share the space.", "Our own script averages the atoms' charges, and gives any maximum of the density on a bond between two like atoms of a non-metal or metalloid to those atoms.", "Electrons between the atoms, as in an electride, count as an atom's unless the density has a maximum there.", "The values leave out spin–orbit coupling."], "structure": {"cell": {"a": 7.803, "b": 13.204, "c": 5.792, "beta": 99.6}, "sites": [["Mg", "8f", 0.1059, 0.1541, 0.0189], ["Mg", "8f", 0.233, 0.4439, 0.443], ["Rh", "4e", 0, 0.0009, 0.25], ["Bi", "4e", 0, 0.6496, 0.25]], "relaxed_in": "r²SCAN", "starting_structure": "a calculated one from the Alexandria database"}, "values": {"mean_charges_e": {"Mg": 1.44, "Rh": -3.48, "Bi": -2.27}, "mean_basin_volumes_Å3": {"Mg": 9.5, "Rh": 45.6, "Bi": 63.6}}, "ground_state": {"method": "r²SCAN", "program": "our DFT code", "energy_above_hull_meV_per_atom": 66, "magnetic_order": "none"}, "run_times": {"this_property": ["Our DFT code, r²SCAN single point with Bader charges (12 atoms, 336 k-points): 22 s on 16 vCPUs (AMD EPYC)."]}}